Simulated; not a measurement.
{"formula": "BaY2TiN4", "space_group": "Cmcm", "property": "band gap", "method": {"name": "HSE06, without phonons or spin–orbit coupling, but for the values that name the coupling", "program": "dft", "known_error": "In our tests on 150 semiconductors to which it gave 1 to 4 eV, HSE06 missed the measured gap by 0.3 eV on average, and was up to about 1 eV too narrow in ionic ones."}, "notes": ["Coordinates of k are in the reciprocal axes of the conventional cell."], "values": {"band_gap_eV": 2.18, "gap_type": "indirect", "valence_top_at": "Γ", "conduction_bottom_at": "zone-boundary point k = (0.5, 0.5, 0)", "least_direct_gap_eV": 2.46, "least_direct_gap_at": "zone-boundary point k = (0.5, 0.5, 0)", "band_gap_with_spin_orbit_eV": 2.18}, "structure": {"cell": {"a": 3.503, "b": 12.25, "c": 11.894}, "sites": [["Ba", "4c", 0, 0.0981, 0.25], ["Y", "8f", 0, 0.3701, 0.0388], ["Ti", "4c", 0, 0.8291, 0.25], ["N", "4a", 0, 0, 0], ["N", "4c", 0, 0.4063, 0.25], ["N", "8f", 0, 0.2551, 0.6187]], "relaxed_in": "r²SCAN", "starting_structure": "a calculated one from the Alexandria database"}, "ground_state": {"method": "r²SCAN", "program": "dft", "energy_above_hull_meV_per_atom": 58, "band_gap_eV": 1.63, "magnetic_order": "none"}, "notes_on_the_results": {"notes": ["Spin–orbit coupling doesn't change the gap in r²SCAN on this structure, and so is taken not to change HSE06's."]}, "run_times": {"this_property": ["HSE06 single point with band energies (16 atoms, 40 k-points, bands at 3 k-points): 26 s on 16 vCPUs (AMD EPYC).", "r²SCAN+SOC single point with band energies (16 atoms, 48 k-points, with a search for the band edges over many further k-points): 21 s on 16 vCPUs (AMD EPYC).", "Together these used 13 vCPU-minutes.", "Of these, the runs added for a study of the band edges with spin–orbit coupling (methods run: r²SCAN+SOC) used 5.6 vCPU-minutes.", "A calculation may also rest on runs that weren't added for it."]}}